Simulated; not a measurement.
{"property": "adsorption energy", "adsorbate": "HfCl4", "adsorbate_name": "hafnium tetrachloride", "adsorbate_formula": "Cl4Hf", "surface": "dried amorphous SiO₂, with strained, exposed Si and 1.4 free OH per nm²", "series": ["Adsorption of compounds of Hf on dried amorphous SiO₂, with strained, exposed Si and 1.4 free OH per nm², changing the ligands", "Adsorption of the compounds MCl4 on dried amorphous SiO₂, with strained, exposed Si and 1.4 free OH per nm², changing the central atom M", "Adsorption of HfCl4 on amorphous SiO₂, changing how the surface is ended"], "definition": "The energy of the slab with one adsorbate, less those of the relaxed clean slab and the free adsorbate, so that a negative one means binding. It has no zero-point, thermal or spin–orbit term.", "method": "Plane-wave PAW DFT, with a dipole correction and Gaussian smearing of 0.01 eV, extrapolated to none. r²SCAN+rVV10 relaxed the slabs at a cutoff of 570 eV with the Γ point. rev-vdW-DF2, RPBE-D3, HSE06-D3 and ωB97M-V are self-consistent single points on those structures, at 510 eV (570 for ωB97M-V). D3 is the dftd3 library's, with zero damping for RPBE and Becke–Johnson damping for HSE06. The free adsorbate is in a box, at Γ. The DFT code's cutoffs are the middle of a smooth edge, and its single points have its search for lower electronic states. The slab's runs have no spin, and that with the adsorbate was tested for a magnetic state.", "slab": "The slab was cut from a glass that the learned potential PET-MAD-S 1.6 quenched from the melt, and that r²SCAN+rVV10 relaxed to zero stress. Its lower part is held, and the cut bonds there are capped with H or OH. That potential chose which silanols to condense, and annealed the top, and r²SCAN+rVV10 then chose among several forms. Its cell has 58 O, 29 Si and 8 H, and one adsorbate on one side, which is 0.69 per nm².", "search": "The learned potential PET-MAD with D3 and another learned potential proposed poses from 208 starts and 48 further moves. DFT took a few steps in 12 trials, and went on to relax 4. The search was for the whole molecule, and didn't look for its reactions, whose products may lie much lower. Starts were put in contact, so a barrier may lie between the gas and a structure here.", "known_errors": "Against 14 measured energies of small molecules on hydroxylated silica, r²SCAN+rVV10 failed our check. It missed them by 0.51 eV on average (95% of their mean), mostly binding too strongly, and changes between like cases by 0.30 eV (326%). The other methods' errors in the energies were 83% in rev-vdW-DF2, 78% in RPBE-D3, 101% in HSE06-D3 and 93% in ωB97M-V. All but one of those cases set a powder against the best site of a small patch of glass, which has deep hollows and strained Si. They leave out additions across a Si–O bond, by a rule made after the first results. On quartz, the one crystal, r²SCAN+rVV10's error was 5%. None of those adsorbates had Cl or Hf. In 76 adsorptions of molecules on silicon and, less often, its oxide and nitride, mostly weak ones, the mean differences from our values corrected to CCSD(T) were 8% (0.05 eV) for r²SCAN+rVV10, 10% for rev-vdW-DF2, 12% for ωB97M-V, 15% for RPBE-D3 and 17% for HSE06-D3. In 70 random cases, two searches that were at least as thorough as this one differed by over 0.05 eV in five (by up to 1.2 eV, or about 50%), and in a sixth only one of them found a minimum with the molecule whole. So a lower structure is missed in a few per cent or more. In 25 cases, 1.3 to 2 times the area moved the energy by 0.02 eV on average (1%), and 0.19 at most. In 27 cases on nine crystalline faces, a slab half as thick again moved it by 0.01 eV on average (1%) and 0.08 at most, but on rutile TiO₂(110) the thickness moved it by up to 0.3 eV (12%). ", "notes": ["This is one patch of 1.5 nm² of one glass, whose sites differ from each other and from other patches'. It has strained small rings, and hollows about 5 Å deep. Its two silanols are a vicinal pair, with no hydrogen bond. One top Si is strongly flattened, and may be unusually reactive.", "The energies here count from a higher, metastable form."], "adsorption_energy_eV": {"r²SCAN+rVV10": -1.23, "rev-vdW-DF2": -1.0, "RPBE-D3": -0.95, "HSE06-D3": -1.35, "ωB97M-V": -1.31}, "lower_product_from_another_start": {"about": "So in r²SCAN+rVV10 the whole adsorbate is at best metastable. The barrier to this wasn't calculated and may be high, and other products may lie lower.", "binding": "It is split into Cl3Hf (bonded to the surface's O) and Cl (bonded to the surface's Si). Within the adsorbate 1 Hf–Cl bond opened. Within the slab 1 Si–O bond opened."}, "log10_of_the_desorption_rate_per_s": {"about": "Only an estimate, which takes the binding energy for the barrier. Its prefactor of 1e16 per second is assumed, and could be off by two or three powers of ten. Each 0.1 eV of error in the energy is about another, and r²SCAN+rVV10 mostly binds too strongly, so the true rate is probably higher, and may lie outside the range. A reaction may come first.", "150 °C": {"r²SCAN+rVV10": 1, "range_over_the_functionals": [0, 5]}, "300 °C": {"r²SCAN+rVV10": 5, "range_over_the_functionals": [4, 8]}}, "in_r²SCAN+rVV10": {"geometry": {"about": "A bond here is a distance within 0.4 Å of the sum of two covalent radii, or 0.3 Å with H.", "binding": "Its Hf is bonded to 1 O of the surface. It accepts 1 hydrogen bond.", "bonds_to_the_surface": {"adsorbate Hf (which had bonds to 4 Cl) to surface O (which had bonds to 1 H and 1 Si)": {"ang": [2.29], "bond_index_ICOBI": [0.32]}}, "hydrogen_bonds_ang": [{"surface O–H···Cl": 2.4}], "height_of_its_lowest_Cl_over_the_outermost_O_ang": -1.39, "its_most_changed_bonds_free_and_adsorbed_ang": {"Hf–Cl": [[2.3, 2.36], [2.3, 2.355], [2.3, 2.332], [2.3, 2.311]]}, "largest_move_in_the_slab_but_for_H_ang": {"O": 0.14}, "shortest_distance_to_its_periodic_images_ang": 8.47}, "parts_of_the_energy_eV": {"straining_the_slab": 0.15, "straining_the_adsorbate": 0.44, "joining_the_two_in_those_shapes": -1.82}, "rVV10's_term_within_the_whole_eV": -0.44, "bader_charges_e": {"net_on_the_adsorbate's_atoms": -0.02, "at_its_closest_bonds_before_and_after": {"adsorbate Hf (which had bonds to 4 Cl)": [2.39, 2.47], "surface O (which had bonds to 1 H and 1 Si)": [-1.43, -1.45]}}, "dipole_of_the_free_adsorbate_debye": 0.01, "shift_of_the_vacuum_level_on_adsorption_eV": 0.22, "vibrations": {"about": "Harmonic and unscaled. The slab is fixed but for atoms bonded to the adsorbate (unless 6.5 or more times as heavy as their partner), so some modes are partly the slab's. The zero-point change is with all of it fixed. The adsorbed list has only modes with over 12% of their kinetic energy on the adsorbate, so it may lack the Hf–O stretching against the surface, in which mostly the slab's lighter atom moves. Modes against the surface are rough, and those under 100 cm⁻¹ aren't listed.", "free_per_cm": [398, 396, 396, 383, 103, 103, 103, 103, 103], "adsorbed_per_cm": [385, 370, 356, 338, 148, 138, 127, 115], "change_of_zero_point_energy_on_adsorption_eV": 0.02}, "other_relaxed_structures": [{"binding": "Its Hf is bonded to 1 O of the surface. It accepts 1 hydrogen bond. Within the slab 1 Si–O bond opened and 1 Si–O bond formed.", "closest_bonds": ["adsorbate Hf (which had bonds to 4 Cl) to surface O (which had bonds to 2 Si), 1.99 Å"], "energy_from_the_same_zero_eV": -1.12}, {"binding": "No atom of it is within bonding distance of the surface, and it has no ordinary hydrogen bond.", "energy_from_the_same_zero_eV": -0.67}], "structure": {"about": "In Å, from the slab's nearest atom, with z along the outward normal.", "cell_ang": [[12.048, 0.0, 0.0], [-0.184, 12.041, 0.0], [0.0, 0.0, 31.0]], "adsorbate": ["Hf -2.14 -0.31 0.78", "Cl -1.81 2.01 1.05", "Cl -4.39 -0.24 1.47", "Cl -2.47 -1.42 -1.24", "Cl -1.28 -1.69 2.43"], "nearest_atoms_of_the_slab": ["O 0.00 0.00 0.00", "H -6.42 -1.27 0.70", "H 0.24 0.93 0.12", "O -2.42 4.60 -0.74", "O -7.28 -1.41 0.30", "O 0.63 -2.44 -0.33", "O -3.17 0.53 -3.94", "O -5.48 -1.97 -2.92", "O -0.02 -3.63 -2.40", "O -7.17 1.20 -0.22", "O 0.81 -0.70 -2.46", "Si 1.06 -0.96 -0.87", "O -4.79 2.97 -0.73", "O -5.32 0.71 -1.89", "O -0.81 1.27 -3.07", "Si -3.65 3.84 -1.57", "Si 0.28 -3.97 -0.85", "Si -6.05 1.99 -1.17", "O -2.94 2.79 -2.58"]}}, "orbital_levels_from_the_vacuum_eV": {"about": "A thin slab's edges differ from a thick crystal's, and may be those of either face. An empty level within 1.2 eV of the vacuum is left out.", "r²SCAN+rVV10": {"clean_slab_over_the_whole_zone": {"highest_filled": -8.0, "lowest_empty": -2.19}, "free_adsorbate": {"highest_filled": -8.66, "lowest_empty": -2.77}, "with_the_adsorbate_on_the_mesh": {"highest_filled": -8.2, "lowest_empty": -2.98, "shares_of_those_on_the_adsorbate": [0.01, 0.91]}}, "HSE06": {"clean_slab_over_the_whole_zone": {"highest_filled": -8.93, "lowest_empty": -2.01}, "free_adsorbate": {"highest_filled": -9.29, "lowest_empty": -2.47}, "with_the_adsorbate_on_the_mesh": {"highest_filled": -8.96, "lowest_empty": -2.62, "shares_of_those_on_the_adsorbate": [0.94, 0.9]}}}, "runs_below": "They are those on the slab with its adsorbate, and any that ran out of memory. The references' had like inputs, and are left out with their warnings. The first steps were stopped after six on purpose, which the DFT code can call a failure.", "run_times": ["relaxations with a learned potential, and not DFT (100 atoms): 33 s on one shared H100.", "search for poses with the learned potential PET-MAD-S 1.6.0 and D3 (100 atoms): 1,210 s on 16 vCPUs (Intel Xeon).", "r²SCAN+rVV10 first steps from several poses in the DFT code, 4 runs (100 atoms): 140 to 316 s each on 8 vCPUs (AMD EPYC).", "r²SCAN+rVV10 relaxation, 4 runs (100 atoms): 36 to 182 s each on 8 vCPUs (AMD EPYC).", "r²SCAN+rVV10 forces at displaced structures, for vibrations, in the DFT code (100 atoms): 1,166 s on 8 vCPUs (AMD EPYC).", "r²SCAN+rVV10 single point, 4 runs (100 atoms): 110 to 297 s each on 8 vCPUs (AMD EPYC).", "rev-vdW-DF2 and RPBE single points, 2 runs (100 atoms): 39 to 42 s each on 8 vCPUs (AMD EPYC).", "HSE06 single point, 2 runs (100 atoms): 14 s each on one H200.", "ωB97M-V single point, 2 runs (100 atoms): 22 to 23 s each on one H200."]}